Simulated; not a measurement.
{"formula": "Li(N2H4)2(BH4)", "space_group": "Pca2_1", "property": "refractive index and optical absorption", "method": {"name": "r²SCAN+rVV10 by independent particles, moved to HSE06's gap, without excitons, local fields, phonons or spin–orbit coupling", "program": "dft", "known_error": "In our tests on 54 crystals with direct gaps over 1.2 eV, it missed the refractive index measured below the gap by 3% on average, while Abbe numbers were about a quarter too high, and absorption near the edge was often only half the measured."}, "notes": ["Local fields would lower the index and the absorption most for light polarised perpendicular to its chains.", "The onsets share the error of HSE06's gap. In our tests on 19 crystals other than halides to which it gave over 6 eV, HSE06 missed the measured gap, mostly an edge of absorption, by 0.65 eV on average, and was usually too narrow.", "The remaining notes are on the crystal's structure and ground state.", "The gap in r²SCAN+rVV10 is typically 20 to 30% too narrow, by our tests."], "caution": "The crystal's structure or ground state is in some doubt; see the notes after the results.", "values": {"refractive_index_at_long_wavelengths": 1.56, "electronic_permittivity": 2.42, "refractive_index_at_589_nm": 1.57, "birefringence_at_long_wavelengths": 0.008, "birefringence_at_589_nm": 0.008, "abbe_number": 56, "onset_of_direct_absorption_at_1_per_μm_eV": 7.28, "onset_above_band_gap_eV": 0.13, "onset_of_direct_absorption_at_10_per_μm_eV": 7.54, "direct_absorption_at_589_nm_per_μm": 0, "efficiency_of_an_ideal_solar_cell_0.5_μm_thick_by_direct_absorption_percent": 0.0}, "structure": {"cell": {"a": 11.739, "b": 6.373, "c": 7.378}, "sites": [["Li", "4a", 0.2195, 0.0132, -0.0321], ["B", "4a", -0.0037, 0.3158, 0.2806], ["N", "4a", 0.1359, 0.1695, 0.7604], ["N", "4a", 0.1485, 0.8633, 0.3366], ["N", "4a", 0.2109, 0.2483, 0.6208], ["N", "4a", 0.1828, 0.7909, 0.1598], ["H", "4a", -0.0181, 0.785, 0.6426], ["H", "4a", 0.0011, 0.7989, 0.9135], ["H", "4a", 0.0843, 0.0616, 0.7], ["H", "4a", 0.091, 0.9814, 0.3177], ["H", "4a", 0.0994, 0.6073, 0.7687], ["H", "4a", 0.0674, 0.4554, 0.2995], ["H", "4a", 0.0846, 0.2889, 0.8038], ["H", "4a", 0.107, 0.7469, 0.4051], ["H", "4a", 0.168, 0.3559, 0.5443], ["H", "4a", 0.1246, 0.6872, 0.1096], ["H", "4a", 0.2427, 0.7117, 0.6778], ["H", "4a", 0.2233, 0.3227, 0.1836]], "relaxed_in": "r²SCAN+rVV10", "starting_structure": "a measured one from the Crystallography Open Database"}, "ground_state": {"method": "r²SCAN+rVV10", "program": "dft", "energy_above_hull_meV_per_atom": 223, "magnetic_order": "none"}, "notes_on_the_results": {"notes": ["Every transition is moved up by 1.13 eV, which makes the least direct gap 7.19 eV, as in HSE06. The band gap in HSE06 is 7.14 eV, and without phonons nothing is absorbed between the two.", "The transition across r²SCAN+rVV10's least direct gap, at Γ, is weak: its Kane energy 2|p|²/m is 0.04 eV, as a mean over polarisations (0.00 along a, 0.12 along b and 0.00 along c). The first transition at that point whose mean Kane energy is 1 eV or more lies 0.84 eV higher.", "Some polarisation reaches 1 per μm at 7.25 eV, and at 7.36 eV all of them do, a spread of 0.11 eV. By axis, it is first reached at 7.36 eV along a, 7.29 eV along b and 7.25 eV along c.", "Up to 14 eV, the mean ε₂, smoothed by 0.1 eV, has a peak of 2.7 at 9.7 eV.", "The remaining notes are on the crystal's structure and ground state.", "The crystal's relaxation moved far from the starting structure.", "Its volume ends 8% smaller than in the measured structure from which it began. The calculation leaves out thermal and zero-point expansion."]}, "run_times": {"this_property": ["HSE06 single point with band energies (72 atoms, 12 k-points, bands at 9 k-points): 39 s on 16 vCPUs (AMD EPYC).", "r²SCAN+rVV10 single point with independent-particle optics (72 atoms, 36 k-points, 18-point k-mesh for the optics, 235 bands, k·p interpolation between the k-points): 43 s on 16 vCPUs (AMD EPYC).", "r²SCAN+rVV10 single point with independent-particle optics (72 atoms, 36 k-points, 1 k-point for the optics, 114 empty bands): 26 s on 16 vCPUs (AMD EPYC).", "Together these used 29 vCPU-minutes."]}}